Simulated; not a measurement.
{"formula": "Pd3Si", "space_group": "Pnma", "property": "relaxed structure and ground state", "method": {"name": "RPBE", "program": "dft", "in_general": "The crystal is relaxed with density functional theory in a plane-wave PAW code, using RPBE, a GGA functional, with spin. DFT starts from a learned potential's guess (PET-MAD or PET-OMat) where that lies near the starting structure, and from the starting structure too where the guess goes far. A few collinear magnetic orders are tried wherever a moment survives, and the relaxation keeps the starting symmetry unless such an order lowers it. All this is at 0 K, for perfectly ordered crystals, without zero-point energy, spin–orbit coupling, a Hubbard U or long-range dispersion forces."}, "structure": {"cell": {"a": 5.954, "b": 7.672, "c": 5.334}, "sites": [["Pd", "4c", 0.008, 0.25, 0.1022], ["Pd", "8d", 0.1772, 0.0539, 0.6739], ["Si", "4c", 0.3905, 0.25, 0.9649]], "relaxed_in": "RPBE", "starting_structure": "a calculated one from the Materials Project", "before_relaxation": {"space_group": "Pnma", "cell": {"a": 5.823, "b": 7.556, "c": 5.292}, "sites": [["Pd", "4c", 0.0054, 0.25, 0.0965], ["Pd", "8d", 0.1783, 0.0521, 0.6769], ["Si", "4c", 0.394, 0.25, 0.9701]]}}, "values": {"volume_Å3_per_atom": 15.23, "density_g_per_cm3": 9.47, "formation_energy_eV_per_atom": -0.59, "band_gap_eV": 0.0, "magnetic_order": "none"}, "notes_on_the_results": {"notes": ["Relaxed Pd₃Si: space group Pnma, 16 atoms in the primitive cell, 15.23 Å³ per atom, 9.47 g/cm³", "Neighbours: Pd1 has 2 Si at 2.39 and 2.41 Å (125° apart) and 8 Pd at 2.84 to 3.02 Å. Pd2 has 3 Si (1 at 2.39, 1 at 2.51 and 1 at 2.62 Å) and 10 Pd at 2.84 to 3.09 Å. Si has 8 Pd at 2.39 to 2.62 Å. The shortest Si–Si distance is 3.76 Å.", "DFT ends in this structure both from the starting structure and from a learned potential's guess.", "Formation energy: −0.590 eV per atom, from fcc Pd (space group Fm-3m, ferromagnetic in RPBE, unlike the real metal) and Si (space group Fd-3m).", "Magnetism: no moments. No lower state came from starting with parallel spins.", "Band gap (RPBE): none, so it is a metal. Its electrons could fill whole bands, but these overlap the next by at least 0.70 eV. The density of states at the Fermi level, averaged over about 0.1 eV, is 0.23 per eV per atom."]}, "run_times": {"this_calculation": ["RPBE single point, 6 runs (16 atoms): from 11 s (144 k-points, light settings) to 33 s (392 k-points) on 4 vCPUs (AMD EPYC), summing to 2.2 min.", "RPBE relaxation, 2 runs (16 atoms): 8 s (160 k-points, 4 steps) and 22 s (180 k-points, 8 steps) on 16 vCPUs (AMD EPYC).", "RPBE relaxation (16 atoms, 72 k-points, 5 steps): 16 s on 4 vCPUs (AMD EPYC).", "RPBE single point with band energies, 2 runs (16 atoms, 200 k-points): 18 s (bands at 176 k-points) and 31 s (bands at 558 k-points) on 16 vCPUs (Intel Xeon).", "RPBE single point with band energies, 2 runs (16 atoms, 200 k-points): 13 s (bands at 17 k-points) and 14 s (bands at 10 k-points) on 4 vCPUs (AMD EPYC).", "Together these used 33 vCPU-minutes."]}}